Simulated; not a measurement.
{"molecule": "YH(NHMe)2", "what": "The cross section and rate for the ionisation of hydridobis(methylamido)yttrium by electrons, with its polarisability, in the gas", "formula": "C2H9N2Y", "ligands": {"NHMe": "methylamido"}, "about": "Each species is calculated as one molecule in vacuum, in its lowest form found. Molecules are chosen to fill series, and some have never been made.", "series": ["The ions of MH(NHMe)2, in the gas", "The ions of YHX2, in the gas", "The ions of YH₃₋ₙ(NHMe)ₙ, in the gas"], "method": {"structure": "The lowest form found of the neutral, a singlet, from starts that the learned potential OrbMol-v2 proposed. It was relaxed in ωB97X-D3(BJ), in PySCF.", "cross_section": "The binary-encounter-Bethe (BEB) model of Kim and Rudd (Phys. Rev. A 50, 3954), a formula with no fitted constant, on the binding and kinetic energies of Hartree–Fock orbitals from PySCF 2.15.1. Those are in def2-TZVP. The level with the largest share (71%) of the orbital that ωB97X-D3(BJ)'s ion lacks is moved to ωB97M-V's vertical ionisation energy, as is any that lies above that, and the others keep Hartree–Fock's energies, which are often too deep. The rates depend strongly on those levels, so they're rougher than the peak. It's the total over all the ions that a collision gives, but leaves out excitation followed by autoionisation. Orbitals of like energies are listed together. Atoms beyond Ne have that basis uncontracted, and SBKJC core potentials, after Huo and Kim (Chem. Phys. Lett. 319, 576). Ionisation from those cores is left out.", "on_G₀W₀'s_levels": "The same sum, on ωB97X-D3(BJ)'s orbitals in that basis, with their binding energies from PySCF's G₀W₀ (density-fitted, by analytic continuation), and with no level moved. Each estimates a band of the photoelectron spectrum, without spin–orbit coupling, though beyond about 20 eV a real band often breaks up into satellites. Levels that DFT puts deeper than 40 eV only keep DFT's energies, and are marked so. A level's make-up is Löwdin's, in the free atoms' orbitals.", "dipole_and_polarisability": "ωB97M-V without its VV10 term, in PySCF, with all electrons in x2c-TZVPPall and diffuse functions. The polarisability is the electronic part alone, from the dipole in small static fields."}, "checks_against_measurements": ["On 1 measured peak cross section of a transition metal's compound, BEB on Hartree–Fock's levels is off by 0.30 Å² (2.0%), but that is too few to judge. BEB on G₀W₀'s levels is off by 9.7%.", "The rates, and the cross sections away from the peak, aren't checked.", "On 23 measured first photoelectron bands of transition metals' compounds (mostly closed shells), G₀W₀ is off by a mean of 0.25 eV (2.6%) and at most 0.7 eV, which passes the limit of 5% that was set beforehand. Their deeper levels aren't checked.", "On 16 measured polarisabilities (of hydrides, halides, three metallocenes and OsO4), ωB97M-V is off by a mean of 0.31 Å³ (3.6%), which passes the limit of 6% that was set beforehand, as do its trends. It had no case like this one, so this counts as unchecked."], "vertical_ionisation_energy_eV": {"ωB97M-V": 8.33, "PBE0-D3(BJ)": 7.84, "r²SCAN-D4": 7.59, "B2GP-PLYP-D3(BJ)": 8.31, "CCSD(T)": 8.37}, "Hartree–Fock_orbitals_[binding_eV,kinetic_eV,electrons]": [[9.3, 38.1, 2, "moved to the ionisation energy"], [9.5, 14.4, 2], [9.5, 37.6, 2], [12.1, 40.7, 4], [14.6, 34.5, 4], [15.5, 26.3, 4], [16.6, 32.5, 2], [17.1, 31.0, 2], [23.5, 38.6, 4], [30.1, 46.9, 4], [35.2, 36.0, 6], [60.1, 24.3, 2], [306.0, 436.0, 4], [421.8, 601.9, 4]], "BEB_cross_section_Å²": {"10 eV": 0.488, "12 eV": 1.58, "15 eV": 3.44, "20 eV": 6.87, "30 eV": 11.4, "50 eV": 15.1, "70 eV": 15.8, "100 eV": 15.3, "200 eV": 12.0, "500 eV": 7.03, "1000 eV": 4.25}, "its_peak": {"eV": 72, "Å²": 15.8}, "BEB_rate_coefficient_for_Maxwellian_electrons_m³_per_s": {"kT = 2 eV": {"value": 7.7e-16, "with_the_methods'_highest_and_lowest_ionisation_energies": [7.6e-16, 9.8e-16]}, "kT = 3 eV": {"value": 5e-15, "with_the_methods'_highest_and_lowest_ionisation_energies": [4.9e-15, 5.8e-15]}, "kT = 5 eV": {"value": 2.7e-14, "with_the_methods'_highest_and_lowest_ionisation_energies": [2.7e-14, 2.9e-14]}, "kT = 10 eV": {"value": 1.2e-13, "with_the_methods'_highest_and_lowest_ionisation_energies": [1.2e-13, 1.3e-13]}}, "on_G₀W₀'s_levels": {"G₀W₀_levels_[binding_eV,kinetic_eV,electrons,make-up]": [[8.5, 39.0, 2, "79% N 2p"], [8.7, 38.5, 2, "70% N 2p"], [8.9, 15.2, 2, "68% H 1s"], [11.1, 42.1, 4, "52% N 2p"], [13.8, 34.8, 4, "40% C 2p, 30% N 2p"], [14.6, 26.8, 4, "55% C 2p, 30% H 1s"], [15.4, 33.4, 2, "37% C 2p, 33% N 2p"], [15.8, 31.7, 2, "36% N 2p, 33% C 2p"], [21.0, 39.8, 4, "36% H 1s, 27% C 2s"], [26.0, 47.6, 4, "42% N 2s, 22% C 2s"], [31.8, 35.8, 6, "95% Y 4p"], [53.1, 24.4, 2, "97% Y 4s", "DFT's"], [280.0, 435.6, 4, "99% C 1s", "DFT's"], [390.7, 601.4, 4, "100% N 1s", "DFT's"]], "BEB_cross_section_Å²": {"10 eV": 0.787, "12 eV": 2.14, "15 eV": 4.34, "20 eV": 8.23, "30 eV": 13.2, "50 eV": 17.0, "70 eV": 17.7, "100 eV": 17.0, "200 eV": 13.3, "500 eV": 7.7, "1000 eV": 4.65}, "its_peak": {"eV": 69, "Å²": 17.7}, "BEB_rate_coefficient_for_Maxwellian_electrons_m³_per_s": {"kT = 2 eV": 1e-15, "kT = 3 eV": 6.3e-15, "kT = 5 eV": 3.3e-14, "kT = 10 eV": 1.4e-13}, "agreement": "Its first level, at 8.46 eV, is 2% above ωB97M-V's vertical ionisation energy. Its peak is 12% above that on Hartree–Fock's levels, and its rate at kT = 3 eV is 27% above theirs."}, "in_ωB97M-V": {"dipole_moment_D": 2.4, "mean_polarisability_Å³": 13.5}, "atoms_in_ωB97X-D3(BJ)_Å": "Y 0.000 0.000 0.000; H -0.297 1.992 -0.316; C -2.262 -0.177 2.003; N -1.257 -1.030 1.377; H -2.167 0.860 1.616; H -3.302 -0.488 1.787; H -2.157 -0.103 3.102; H -1.330 -1.981 1.714; C 2.317 -0.122 -1.948; N 1.562 -0.994 -1.054; H 1.908 0.910 -1.900; H 2.259 -0.423 -3.012; H 3.388 -0.038 -1.683; H 1.918 -1.940 -1.087", "run_times": ["ωB97X-D3(BJ) relaxations of a neutral species, with its vibrations, and its single points in four functionals and with spin–orbit coupling, and its ions at that structure, its Hartree–Fock orbitals and its dipole in small fields, in PySCF (14 atoms): 605 s on 8 vCPUs (AMD EPYC).", "ωB97X-D3(BJ) single points of a neutral and its cation, with the neutral's Hartree–Fock orbitals and G0W0 levels, in PySCF (14 atoms): 54 s on 4 vCPUs (Intel Xeon)."]}